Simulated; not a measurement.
{"formula": "Rb2K2OI2", "space_group": "I4/mmm", "property": "point defect", "of": {"defect": "Rb vacancy"}, "method": {"name": "r²SCAN+rVV10 supercell at one k-point, searched from several starting structures in PBEsol, corrected for its size, and set against HSE06's band edges", "program": "VASP 6.6.1, with our DFT code for the band edges and the permittivity, and pydefect 0.10.1 for the correction"}, "notes": ["Charges from +1 to −1 were calculated, in a supercell of 56 atoms whose images lie 10.6 Å apart. There, at one mean-value k-point, away from Γ, VASP relaxed four defect structures with PBEsol, and then, with r²SCAN+rVV10, the best at each charge that the defect held. A relaxation stops, often at its first step in the second functional, once it is predicted to gain under 4 meV more in the first or 8 meV in the second, and that gain is counted. One that runs out of steps may have up to 50 meV left. The size correction (after Kumagai and Oba) uses a static permittivity of 5.6 to 6.0 by axis.", "The remaining notes are on the crystal's structure and ground state.", "The gap in r²SCAN+rVV10 is typically 20 to 30% too narrow, by our tests."], "caution": "Some of these results are doubtful; see the notes after them.", "values": {"stable_charges": null, "transition_levels": null, "formation_energy_with_fermi_level_at_valence_band_top_eV": null, "formation_energy_with_fermi_level_in_mid_gap_eV": null}, "structure": {"cell": {"a": 5.289, "c": 17.948}, "sites": [["Rb", "4e", 0, 0, 0.1495], ["K", "4c", 0, 0.5, 0], ["O", "2a", 0, 0, 0], ["I", "4e", 0, 0, 0.3583]], "relaxed_in": "r²SCAN+rVV10", "starting_structure": "a calculated one, made by putting other elements into a structure from the Materials Project or the Crystallography Open Database and relaxing it with the learned potential PET-OMat"}, "ground_state": {"method": "r²SCAN+rVV10", "program": "our DFT code", "energy_above_hull_meV_per_atom": 0, "magnetic_order": "none"}, "notes_on_the_results": {"notes": ["The band edges are HSE06's, by our DFT code, 2.4 eV apart. Aligned by the mean electrostatic potential, HSE06's valence-band top lies 0.67 eV below r²SCAN+rVV10's, and its conduction-band bottom 0.19 eV above r²SCAN+rVV10's, whose gap is 1.58 eV with the supercell's settings. These values leave out spin–orbit coupling, which hardly changes the ground state's gap. Unless it is said below, a deep level stays put while those edges move, so its depth changes by that edge's shift.", "The defect's levels aren't settled, since at a charge of +1 and 0 a run didn't finish or didn't settle.", "The study goes on without counting those runs of the defect, so none of the numbers below is settled. That leaves no calculated state at a charge of +1, though one there may be stable. It may lie far lower, so any formation energy below may be far too high, and any charge beyond those that were calculated is a guess. As the Fermi level rises through the gap, the defect's charge goes from 0 to −1. (0/−1) lies 1.15 eV above the valence-band top and 1.29 eV below the conduction-band bottom: its hole traps itself on a single O (one with 4 K and 1 Rb neighbours). That comes from the closed shell's own orbital, counted from the band edge, which avoids the self-interaction that spreads such a carrier. This level moves with that edge, so HSE06's shift is no part of its depth. A missing state could only deepen the acceptor level.", "At a charge of −1, its nearest O (at first 2.68 Å away) moves about 0.35 Å outwards. At a charge of 0 the defect has the trapped hole. 79% of its orbital is on one O, with 12% on one Rb nearby. The O's bond to Rb, of 2.54 Å, lengthens by 0.05 Å, and its 4 bonds to K, of 2.58 Å, lengthen by 0.14 Å.", "Formation energy, not settled: 0.55 eV with the Fermi level in mid-gap (0.62 eV at the valence-band top and −0.67 eV at the conduction-band bottom), under the conditions of growth that favour the defect most, with a chemical potential, counted from the element at 0 K, of −1.19 eV for Rb, in equilibrium with solid RbI from the Materials Project, solid K₅IO₆ (structure by analogy) and solid K₄OI₂ from the Materials Project. Under the conditions that favour it least, it costs 1.19 eV more. Where the energy is below zero, the defect would form until it had moved the Fermi level.", "At a charge of 0 the defect can capture an electron from the conduction-band bottom, which frees 1.29 eV. Its luminescence isn't settled, since its levels aren't, so these numbers are only for information. The atoms then move, by 3.9 amu^½ Å in mass-weighted distance, and give 0.52 eV to phonons, so the emission peaks at 0.77 eV. Of that relaxation, 0.24 eV is the correction for the cell's size, mostly for the ions' polarisation beyond it. The motion and its forces are only those within the cell. By the forces that set off that motion, the phonons' mean energy is 20 meV, and so the Huang–Rhys factor is 27. That makes the band 0.24 eV wide at half its height in the cold, and 0.40 eV at 300 K. The two states' parabolas cross 0.28 eV up, which is the classical barrier to capture without light. Any error in HSE06's gap passes into these energies.", "At a charge of 0 at least one starting structure didn't settle, or rearranged the whole cell, and is left out."], "on_the_method": {"known_error": "This sort of defect wasn't checked systematically, but donors' levels deeper than 0.1 eV were 0.4 eV from measured ones on average, and anion vacancies' 0.6 eV; formation energies were 0.5 eV off for Schottky and Frenkel pairs, nearly all in halides, and a like calculation of neutral oxygen vacancies was 0.8 eV off."}}, "run_times": {"this_property": ["Our DFT code, r²SCAN single point, 2 runs (7 atoms): 6 s (147 k-points) and 7 s (36 k-points) on 4 vCPUs.", "Our DFT code, r²SCAN single point with band energies, 3 runs (7 atoms): from 5 s (36 k-points, bands at 4 k-points) to 11 s (72 k-points, bands at 4 k-points) on 4 vCPUs, summing to 27 s.", "Our DFT code, HSE06 single point (7 atoms, 75 k-points): 34 s on 16 vCPUs (Intel Xeon).", "Our DFT code, r²SCAN DFPT Γ-point phonons, permittivity and Born charges with their ground state (7 atoms, 75 k-points, further k-points of its own for the field's response): 29 s on 16 vCPUs (Intel Xeon).", "pydefect, finite-size charge corrections, 8 runs: 2 to 7 s each on 4 vCPUs, summing to 28 s.", "Its runs, timed or not, include those on the perfect crystal, and any on an element, but not those behind its hull of competing phases."]}}